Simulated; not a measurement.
{"formula": "Ba6Tc3O14", "space_group": "P3", "property": "magnetic ground state among collinear orders", "method": {"name": "r²SCAN", "program": "dft", "known_error": "On insulators without a U in our tests, it told rightly whether a magnet has a net moment or is an antiferromagnet in 124 of 135, missed measured ordered moments by 0.4 μB on average, and gave an order to 9 of 22 that really have none. Its competing phases and elements may have used any of our builds. Put on one zero, their energies agreed within 0.13 meV per atom in nine of ten, but about one magnetic run in fifty ended in another state."}, "notes": ["The moments are spins alone, and a site's is that within a sphere whose radius is about 0.4 of its atom's shortest bond. That holds only a third to three quarters of a 4d or 5d ion's spin.", "A label such as Tc1 counts that element's sites, in the structure's order."], "caution": "Some of these results are doubtful; see the notes after them.", "values": {"magnetic_order": "ferromagnetic", "kind_of_order_is_decided_in_this_method": false, "net_moment_μB_per_formula_unit": 5.0, "magnetisation_T": 0.14, "site_moments_μB": {"Tc1": 0.87, "Tc2": 0.85, "Tc3": 0.62, "O1": 0.08, "O2": 0.09, "O3": 0.13, "O4": 0.12}, "list_of_orders": [{"order": "parallel spins", "energy_meV_per_magnetic_atom": 0}, {"order": "spins opposed in all of the Tc1–Tc1 pairs at 5.42 Å, none of the Tc2–Tc3 pairs at 5.49 Å and all of the Tc1–Tc3 pairs at 5.73 Å", "energy_meV_per_magnetic_atom": 0.6}, {"order": "spins opposed in all of the Tc1–Tc1 pairs at 5.42 Å, none of the Tc2–Tc3 pairs at 5.49 Å and none of the Tc1–Tc3 pairs at 5.73 Å", "energy_meV_per_magnetic_atom": 0.8}]}, "structure": {"cell": {"a": 9.424, "c": 5.418}, "sites": [["Ba", "3d", 0.0198, 0.4469, 0], ["Ba", "3d", 0.3012, 0.2242, 0.4739], ["Tc", "1a", 0, 0, 0.0277], ["Tc", "1b", "1/3", "2/3", 0.5628], ["Tc", "1c", "2/3", "1/3", 0.6957], ["O", "1a", 0, 0, 0.6936], ["O", "1b", "1/3", "2/3", 0.2285], ["O", "3d", 0.0524, 0.1964, 0.1707], ["O", "3d", 0.1964, 0.7304, 0.6989], ["O", "3d", 0.472, 0.2701, 0.8953], ["O", "3d", 0.5307, 0.1394, 0.5016]], "relaxed_in": "r²SCAN", "starting_structure": "a calculated one from the Alexandria database"}, "ground_state": {"method": "r²SCAN", "program": "dft", "energy_above_hull_meV_per_atom": 80}, "notes_on_the_results": {"notes": ["By their coarse meshes of k-points, the list's energies can be several meV off.", "The magnetic order is undecided, since the lowest states are too close to rank with confidence. One of them has opposed spins and no net moment, and the values are for another.", "This is the lowest state found from 17 collinear starts. The list's distances and energies, per Tc, are from rougher runs with fewer k-points, on the structure relaxed from parallel spins. With the full k-points, and relaxed only where that promised a gain, the best other state lies 0.6 meV per Tc higher. The gap depends on the order: in r²SCAN and on the same k-points, another state, with opposed spins and no net moment, has a gap that is 0.11 eV wider. The list leaves out further states, from +1.4 up.", "Without a U, the gap in r²SCAN of a compound with moments on an open d shell can be several times too narrow."]}}